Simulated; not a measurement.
{"formula": "LiNpICl4", "space_group": "C2/m", "property": "effective masses", "method": {"name": "r²SCAN+rVV10 without spin–orbit coupling or phonons, as the bare bands' conductivity masses, averaged over each edge's carriers at 300 K", "program": "The DFT code and BoltzTraP2 26.3.1"}, "notes": ["A carrier's mass is the harmonic mean over directions.", "The distance to the next band is the least at one k-point, among the states within 0.1 eV of the edge.", "The masses are averaged over magnetic domains.", "The moments are held in their order, which a real crystal may have lost at 300 K. Another order, even of nearly the same energy, can halve or double a heavy mass.", "Values are capped at 50 mₑ. A heavier mass is only rough, and the interpolation's noise can make it far too light.", "In reality an actinide's 5f bands are much changed by spin–orbit coupling and by correlation, which are left out, so the figures for any edge that is made of them are only a rough guide.", "The remaining notes are on the crystal's structure and ground state.", "A partly filled 5f shell has several states in r²SCAN, and a calculation can end in one that is up to 0.1 eV per atom above the lowest, with another gap and another ranking of the magnetic orders.", "The ground state's moments on neptunium are the spins alone, without the orbital moments that spin–orbit coupling brings. The real moments on neptunium, and their order, may be quite different, or they may vanish.", "r²SCAN puts the filled 5f levels of neptunium too high and the empty ones too low, so the real gap may be much wider than r²SCAN's, as it was by 1.5 to 2 eV in our tests of three dioxides.", "r²SCAN+rVV10 can choose the wrong magnetic order, or give one to a crystal that really has none."], "caution": "Some of these results are doubtful; see the notes after them.", "values": {"electron_mass_mₑ": "over 50", "electron_masses_by_direction_mₑ": {"at 8° from c": "over 50", "along b": "over 50", "at 8° from the normal to the bc plane": "over 50"}, "electron_density_of_states_mass_mₑ": 15, "effective_density_of_conduction_states_at_300_K_per_cm3": 1.4e+21, "distance_to_the_next_conduction_band_of_its_spin_eV": 0.09, "hole_mass_mₑ": 5.7, "hole_masses_by_direction_mₑ": {"along b": 3.8, "along a": 3.9, "normal to the ab plane": "over 50"}, "hole_density_of_states_mass_mₑ": 5.5, "effective_density_of_valence_states_at_300_K_per_cm3": 3.2e+20, "distance_to_the_next_valence_band_of_its_spin_eV": 0.12}, "structure": {"cell": {"a": 9.042, "b": 8.801, "c": 10.881, "beta": 104.13}, "sites": [["Li", "4i", 0.1021, 0, 0.366], ["Np", "4i", 0.4377, 0, 0.781], ["I", "4i", 0.2748, 0, 0.9977], ["Cl", "4i", 0.1778, 0, 0.6039], ["Cl", "4i", 0.3784, 0, 0.3611], ["Cl", "8j", 0.0564, 0.2084, 0.2138]], "relaxed_in": "r²SCAN+rVV10", "starting_structure": "a calculated one from the Alexandria database"}, "ground_state": {"method": "r²SCAN+rVV10", "program": "dft", "energy_above_hull_meV_per_atom": 120, "magnetic_order": "antiferromagnetic", "kind_of_order_is_decided_in_this_method": false}, "notes_on_the_results": {"notes": ["Electrons: 60 mₑ at 8° from c, 200 along b and 210 at 8° from the normal to the bc plane, with a harmonic mean of 110. Their density-of-states mass, with all bands and valleys, is 14.9 mₑ. At the edge's own wavevector, the next band of its spin lies 0.14 eV higher. Among the states within 0.1 eV of the edge, that vertical distance falls to about 0.09 eV.", "Holes: 3.77 mₑ along b, 3.90 along a and 780 normal to the ab plane, with a harmonic mean of 5.74. Their density-of-states mass, with all bands and valleys, is 5.45 mₑ. At the edge's own wavevector, the next band of its spin lies 0.17 eV lower. Among the states within 0.1 eV of the edge, that vertical distance falls to about 0.12 eV.", "The gap of these bands, 1.25 eV, is well under HSE06's, 2.35, so their edges may be other states than the real ones, or have other shapes.", "The magnetic cell is twice as large as the crystal's primitive cell. That folds the bands, so the next band can be the same one, brought from another wavevector.", "The remaining notes are on the crystal's structure and ground state.", "The crystal's relaxation moved far from the starting structure.", "Its orders lie further apart than couplings of spins could put them, mostly by their fillings of the 5f orbitals, so the order is in doubt."], "on_the_method": {"known_error": "We have no test on magnets or on bands as narrow as its electrons' and holes', whose masses depend strongly on the functional, and whose real carriers often hop as small polarons."}}, "run_times": {"this_property": ["r²SCAN+rVV10 single point with band energies, 6 runs (28 atoms, 56 k-points, spin-polarised): from 2.0 min (bands at 37 k-points) to 19 min (bands at 160 k-points) on 16 vCPUs, summing to 64 min.", "BoltzTraP2, band interpolation and Boltzmann transport (28 atoms, 26 bands, 130 irreducible k-points): 4 s on 4 vCPUs (AMD EPYC).", "Together these used 17 vCPU-hours."]}}